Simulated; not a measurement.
{"formula": "CsSCN", "space_group": "Pnma", "property": "point defect", "of": {"defect": "F on S's site"}, "method": {"name": "HSE06 supercell at one k-point, with the atoms held where r²SCAN+rVV10 left them after a search in PBEsol, and corrected for its size", "program": "VASP 6.6.1, with our DFT code for the band gap and the permittivities, and pydefect 0.10.1 for the correction", "known_error": "Twenty donors' levels were 0.13 eV from measured ones on average, but the eight deeper than 0.1 eV were 0.3 off and the worst 1.2; it binds localised holes less deeply than our study in r²SCAN, by up to 2 eV in the widest gaps."}, "notes": ["Charges from +1 to −1 were calculated, in a supercell of 48 atoms whose images lie 10.0 Å apart. There, at one mean-value k-point, away from Γ, VASP relaxed eleven defect structures with PBEsol, and then, with r²SCAN+rVV10, the best at each charge that the defect held. A relaxation stops, often at its first step in the second functional, once it is predicted to gain under 4 meV more in the first or 8 meV in the second, and that gain is counted. One that runs out of steps may have up to 50 meV left. The size correction (after Kumagai and Oba) uses a static permittivity of 4.4 to 5.7 by axis.", "Only the nearest neighbours are listed, so longer bonds may be left out.", "The remaining notes are on the crystal's structure and ground state.", "The gap in r²SCAN+rVV10 is typically 20 to 30% too narrow, by our tests."], "caution": "Some of these results are doubtful; see the notes after them.", "structure": {"cell": {"a": 7.885, "b": 6.186, "c": 8.346}, "sites": [["Cs", "4c", 0.1768, 0.25, 0.1094], ["C", "4c", 0.1697, 0.25, 0.5605], ["N", "4c", 0.2845, 0.25, 0.4698], ["S", "4c", 0.0153, 0.25, 0.6906]], "relaxed_in": "r²SCAN+rVV10", "starting_structure": "a calculated one from the Materials Project"}, "values": {"host_band_gap_eV": 5.45, "stable_charges": [1, -1], "transition_levels": [{"charges": "+1/-1", "above_valence_band_eV": 1.64, "below_conduction_band_eV": 3.81}]}, "ground_state": {"method": "r²SCAN+rVV10", "program": "our DFT code", "energy_above_hull_meV_per_atom": 9, "magnetic_order": "none"}, "notes_on_the_results": {"notes": ["VASP then ran HSE06 on three of the defect's structures and on the perfect cell, with the atoms held. Those are the states that were stable in r²SCAN or might become so, and the hybrid hasn't tested any other charge. The valence-band top is the perfect cell's highest level, moved by r²SCAN's step from its k-point to the true top, and the gap of 5.4 eV is HSE06's by our DFT code.", "As the Fermi level rises through the gap, the defect's charge goes from +1 to −1. (+1/−1) lies 1.64 eV above the valence-band top and 3.81 eV below the conduction-band bottom. It takes more than one electron at once (negative U), and there the charge 0 lies 0.63 eV higher.", "Counting from the valence-band top, the study from r²SCAN+rVV10's energies, in the same gap, has (+1/0) unsettled at 0.91 eV; (0/−1) at 2.07 eV. That study's energy at a charge of 0 isn't plain r²SCAN's, whose self-interaction tends to spread a carrier. The trapped hole's energy is taken from its orbital, as calculated in the same structure without that carrier.", "At a charge of +1, it has 1 C at 1.27 Å, where S had 1 C at 1.63 Å, and lies 0.7 Å off the site. At a charge of −1, it has 4 Cs at 2.66 to 2.94 Å and 1 C at 3.05 Å, where S had 1 C at 1.63 Å, and lies 1.3 Å off the site, and one Cs atom has moved 1.3 Å towards the defect's site.", "With self-interaction taken out, the study in r²SCAN traps a hole 2.07 eV from the valence-band top, at a charge of 0. Methods can differ by half an eV or more on such a carrier, even on one structure.", "At a charge of −1 at least one starting structure didn't settle, or rearranged the whole cell, and is left out.", "HSE06 often makes so wide a gap too narrow, by a few tenths of an eV or, in the widest, by over 2 eV, so levels may lie further from one edge or both than is given, and one just inside the true gap may be missed."]}, "run_times": {"this_property": ["Our DFT code, r²SCAN single point, 2 runs (16 atoms): 10 s (24 k-points) and 18 s (96 k-points) on 4 vCPUs (AMD EPYC).", "Our DFT code, r²SCAN single point with band energies (16 atoms, 24 k-points, bands at 36 k-points): 7 s on 16 vCPUs (AMD EPYC).", "Our DFT code, r²SCAN single point with band energies, 2 runs (16 atoms, 24 k-points): 9 s (bands at 7 k-points) and 11 s (bands at 12 k-points) on 4 vCPUs (AMD EPYC).", "Our DFT code, HSE06 single point with band energies (16 atoms, 3×3×3 k-mesh, bands at 2 k-points): 81 s on 16 vCPUs (AMD EPYC).", "Our DFT code, r²SCAN single point with band energies (16 atoms, 54 k-points, bands at 4 k-points): 15 s on 4 vCPUs (AMD EPYC).", "Our DFT code, r²SCAN DFPT Γ-point phonons, permittivity and Born charges with their ground state (16 atoms, 24 k-points, further k-points of its own for the field's response): 32 s on 16 vCPUs (AMD EPYC).", "pydefect, finite-size charge corrections, 15 runs: 2 to 3 s each on 4 vCPUs, summing to 34 s.", "Its runs, timed or not, include those on the perfect crystal, and the semilocal search for the defect's structures."]}}